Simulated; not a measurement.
{"formula": "Ga4NbO8", "space_group": "C2/m", "property": "effective masses", "method": {"name": "r²SCAN without spin–orbit coupling or phonons, as the bare bands' conductivity masses, averaged over each edge's carriers at 300 K", "program": "The DFT code and BoltzTraP2 26.3.1", "known_error": "We have no test on magnets or on bands as narrow as its electrons', whose masses depend strongly on the functional, and whose real carriers often hop as small polarons."}, "notes": ["A carrier's mass is the harmonic mean over directions.", "The distance to the next band is the least at one k-point, among the states within 0.1 eV of the edge.", "The moments are held in their order, which a real crystal may have lost at 300 K. Another order, even of nearly the same energy, can halve or double a heavy mass.", "Values are capped at 50 mₑ. A heavier mass is only rough, and the interpolation's noise can make it far too light.", "The remaining notes are on the crystal's structure and ground state.", "r²SCAN can choose the wrong magnetic order, or give one to a crystal that really has none."], "caution": "Some of these results are doubtful; see the notes after them.", "values": {"electron_mass_mₑ": 6.1, "electron_masses_by_direction_mₑ": {"along b": 3.2, "at 7° from the normal to the bc plane": 7.3, "at 7° from c": 24}, "electron_density_of_states_mass_mₑ": 8.0, "effective_density_of_conduction_states_at_300_K_per_cm3": 5.6e+20, "distance_to_the_next_conduction_band_of_its_spin_eV": 0.05, "hole_mass_mₑ": 0.87, "hole_masses_by_direction_mₑ": {"along b": 0.29, "at 16° from a": "over 50", "at 16° from the normal to the ab plane": "over 50"}, "hole_density_of_states_mass_mₑ": 6.4, "effective_density_of_valence_states_at_300_K_per_cm3": 4e+20, "distance_to_the_next_valence_band_of_its_spin_eV": "over 3"}, "structure": {"cell": {"a": 12.414, "b": 3.01, "c": 9.788, "beta": 125.25}, "sites": [["Ga", "4i", 0.2363, 0, 0.6282], ["Ga", "4i", 0.4603, 0, 0.2903], ["Nb", "2a", 0, 0, 0], ["O", "4i", 0.1057, 0, 0.6777], ["O", "4i", 0.1705, 0, 0.2242], ["O", "4i", 0.3551, 0, 0.5445], ["O", "4i", 0.4372, 0, 0.089]], "relaxed_in": "r²SCAN", "starting_structure": "a calculated one, made by putting other elements into a structure from the Materials Project or the Crystallography Open Database and relaxing it with the learned potential PET-OMat"}, "ground_state": {"method": "r²SCAN", "program": "dft", "energy_above_hull_meV_per_atom": 28, "magnetic_order": "antiferromagnetic"}, "notes_on_the_results": {"notes": ["Holes: 0.29 mₑ along b, 260 at 16° from a and 920 at 16° from the normal to the ab plane, with a harmonic mean of 0.87. Their density-of-states mass, with all bands and valleys, is 6.37 mₑ. At the edge's own wavevector, the next band of its spin lies 3.96 eV lower. Among the states within 0.1 eV of the edge, that vertical distance falls to about 3.68 eV.", "The gap of these bands, 0.33 eV, is well under HSE06's, 1.47, but HSE06 can overstate the gaps of such compounds, so either may be the nearer.", "The real crystal may be a metal, without these band edges.", "The magnetic cell is twice as large as the crystal's primitive cell. That folds the bands, so the next band can be the same one, brought from another wavevector.", "The remaining notes are on the crystal's structure and ground state.", "In r²SCAN, a gap as narrow as this crystal's is often half the real one, or less."]}, "run_times": {"this_property": ["r²SCAN single point with band energies, 6 runs (26 atoms, 320 k-points, spin-polarised): from 2.6 min (bands at 269 k-points) to 4.3 min (bands at 99 k-points) on 16 vCPUs, summing to 21 min.", "BoltzTraP2, band interpolation and Boltzmann transport (26 atoms, 6 bands, 609 irreducible k-points): 10 s on 4 vCPUs (AMD EPYC).", "Together these used 5.6 vCPU-hours."]}}